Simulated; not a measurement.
{"formula": "W2MoTe2S4", "space_group": "P3m1", "property": "electronic permittivity and Born charges", "method": {"name": "HSE06 perturbation theory, with the ions held, on the structure from r²SCAN+rVV10", "program": "dft", "known_error": "In our tests of HSE06 on 19 crystals without moments, the electronic permittivity was typically 2% from the measured one, and at worst 35% too low."}, "notes": ["The indices and the reflectance, at normal incidence, hold well below the gap and above the vibrations, and the polarisability is by Clausius and Mossotti's relation. A single permittivity is a mean over directions, and the single index and the reflectance follow from the mean electronic permittivity. The principal indices are listed lowest first, and the birefringence is their spread.", "Tensors have x along a and y in the plane of a and b, and a Born tensor is that of the atom at its site's listed position, with a row for each direction of the field. An element's sites are numbered in the structure's order.", "The structure's stability wasn't tested in HSE06."], "caution": "Some of these results are doubtful; see the notes after them.", "structure": {"cell": {"a": 3.275, "c": 20.295}, "sites": [["W", "1a", 0, 0, 0], ["W", "1b", "1/3", "2/3", 0.3038], ["Mo", "1a", 0, 0, 0.637], ["Te", "1b", "1/3", "2/3", 0.5432], ["Te", "1b", "1/3", "2/3", 0.7307], ["S", "1a", 0, 0, 0.2285], ["S", "1a", 0, 0, 0.3791], ["S", "1b", "1/3", "2/3", 0.0753], ["S", "1b", "1/3", "2/3", 0.9247]], "relaxed_in": "r²SCAN+rVV10", "starting_structure": "a calculated one from the Alexandria database"}, "values": {"electronic_permittivity": 12.3, "refractive_index": 3.5, "principal_refractive_indices": [2.308, 3.967, 3.967], "birefringence": 1.658, "reflectance_below_the_gap": 0.309, "electronic_polarisability_Å3_per_formula_unit": 35.5, "electronic_permittivity_tensor": [[15.7, 0, 0], [0, 15.7, 0], [0, 0, 5.33]], "born_charges_e": [{"site": "W1", "mean": -0.42, "tensor": [[-0.46, 0, 0], [0, -0.46, 0], [0, 0, -0.35]]}, {"site": "W2", "mean": -0.46, "tensor": [[-0.47, 0, 0], [0, -0.47, 0], [0, 0, -0.45]]}, {"site": "Mo", "mean": -2.39, "tensor": [[-3.29, 0, 0], [0, -3.29, 0], [0, 0, -0.58]]}, {"site": "Te1", "mean": 1.17, "tensor": [[1.63, 0, 0], [0, 1.63, 0], [0, 0, 0.24]]}, {"site": "Te2", "mean": 1.19, "tensor": [[1.63, 0, 0], [0, 1.63, 0], [0, 0, 0.31]]}, {"site": "S1", "mean": 0.22, "tensor": [[0.24, 0, 0], [0, 0.24, 0], [0, 0, 0.19]]}, {"site": "S2", "mean": 0.26, "tensor": [[0.24, 0, 0], [0, 0.24, 0], [0, 0, 0.28]]}, {"site": "S3", "mean": 0.22, "tensor": [[0.24, 0, 0], [0, 0.24, 0], [0, 0, 0.17]]}, {"site": "S4", "mean": 0.22, "tensor": [[0.23, 0, 0], [0, 0.23, 0], [0, 0, 0.19]]}]}, "ground_state": {"method": "r²SCAN+rVV10", "program": "dft", "energy_above_hull_meV_per_atom": 88, "magnetic_order": "none"}, "notes_on_the_results": {"notes": ["Where the gap without exact exchange is narrow or closed, as it is here, HSE06's electronic permittivity can be far off.", "Spin–orbit coupling closes the gap in r²SCAN+rVV10, so these values, which leave it out, may be far off.", "The remaining notes are on the crystal's structure and ground state.", "In r²SCAN+rVV10, a gap as narrow as this crystal's is often half the real one, or less.", "Spin–orbit coupling takes the ground state's density of states at the Fermi level from 0.00 to 0.04 per eV per atom."]}, "run_times": {"this_property": ["HSE06 single point (9 atoms, 98 k-points): 23 s on 16 vCPUs (Intel Xeon).", "HSE06 DFPT permittivity and Born charges with their ground state (9 atoms, 98 k-points, 200-point k-mesh for the field's response in a reduced basis, 1,600-point k-mesh for the sum of the electric susceptibility, 16-point k-mesh for the exact exchange in that response): 19 min on 32 vCPUs (Intel Xeon).", "Together these used 10 vCPU-hours."]}}